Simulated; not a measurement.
{"formula": "KNaSmNbO5", "space_group": "P4/nmm", "property": "orbital make-up of the electronic states", "method": {"name": "r²SCAN, with Löwdin's projections of the states", "program": "our DFT code", "known_error": "In our tests on 61 crystals, our DFT code and VASP agreed within 0.05 eV on a centre and 1 point on a share nine times in ten, but another choice of orbitals often changes a share by 10 to 60% of itself, and typically moves a centre by 0.1 eV, or by 0.3 for an early metal's d and 0.7 for a metal's p."}, "notes": ["Our DFT code projects the states on free atoms' orbitals, made orthogonal by Löwdin's method, and our own script averages over energy, so counts and shares are approximate.", "A shell's centre is the mean energy of the middle 80% of its filled states, over all its element's atoms, and its marks are the means around their 10% and 90% points. Its count includes its share of the bonds, so a formally empty shell has one too.", "What a shell has below the lowest energy that is counted, as in the 2s bands of N, O and F, is left out, so its count can be short.", "Energies are from the valence-band top, and states are counted down to −12 eV, or −17 for K 3p. A shell may have gaps between its marks, so its centre is a mean and needn't be a level. Weight in a distant band can pull a mark far out, and the centre too.", "The shares of the highest filled and the lowest empty state are means over any states that are degenerate with them. Those within 0.3 eV can differ, since a flatter band nearby can outweigh that state.", "The rest of the states lies in shells that aren't named, such as most elements' outer s, or in no orbital, as between the atoms. Most metals' empty p shells aren't projected on, so their neighbours' counts and shares take in part of that weight.", "The d shell of Sm is wide enough to take in part of the neighbours' states, so its weight in the filled states can be too high.", "The remaining notes are on the crystal's structure and ground state.", "Sm is calculated as trivalent, with its 4f electrons held in the core, so their moment and levels are left out. Its PAW file is pslibrary's, regenerated with an added f projector that was set by agreement with VASP.", "Sm's empty 4f level may really lie below the conduction band, and narrow the gap.", "The gap in r²SCAN is usually too narrow, unless a real 4f level lies inside it."], "values": {"filled_shells": {"K 3p": {"electrons_per_atom": 6.0, "centre_eV": -12.72, "lower_mark_eV": -12.8, "upper_mark_eV": -12.6}, "Sm 5d": {"electrons_per_atom": 1.2, "centre_eV": -2.65, "lower_mark_eV": -3.8, "upper_mark_eV": -1.0}, "Nb 4d": {"electrons_per_atom": 2.6, "centre_eV": -3.42, "lower_mark_eV": -3.9, "upper_mark_eV": -2.7}, "O 2p": {"electrons_per_atom": 5.0, "centre_eV": -1.98, "lower_mark_eV": -3.6, "upper_mark_eV": -0.6}}, "shares_within_0.3_eV_of_the_valence_band_top_percent": {"O 2p": 97, "Sm 5d": 1, "the rest": 2}, "shares_within_0.3_eV_of_the_conduction_band_bottom_percent": {"Sm 5d": 39, "Nb 4d": 22, "O 2p": 16, "the rest": 24}, "shares_of_the_highest_filled_state_percent": {"O 2p": 99, "the rest": 1}, "shares_of_the_lowest_empty_state_percent": {"Sm 5d": 40, "Nb 4d": 21, "O 2p": 14, "the rest": 25}}, "structure": {"origin_choice": 2, "cell": {"a": 5.685, "c": 8.23}, "sites": [["K", "2a", 0.75, 0.25, 0], ["Na", "2c", 0.25, 0.25, 0.2413], ["Sm", "2b", 0.75, 0.25, 0.5], ["Nb", "2c", 0.25, 0.25, 0.7414], ["O", "2c", 0.25, 0.25, 0.9651], ["O", "8j", 0.0186, 0.0186, 0.6692]], "relaxed_in": "r²SCAN", "starting_structure": "a calculated one from the Materials Project"}, "ground_state": {"method": "r²SCAN", "program": "our DFT code", "energy_above_hull_meV_per_atom": 0, "magnetic_order_without_4f_moments": "none"}, "notes_on_the_results": {"notes": ["The highest energy at which K 3p holds most of the states is −12.60 eV, and the next band begins 8.35 eV above that."]}, "run_times": {"this_property": ["Our DFT code, r²SCAN single point with density of states (18 atoms, 75 k-points, 700-point k-mesh for the density of states): 17 s on 16 vCPUs (AMD EPYC)."]}}